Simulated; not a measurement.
{"formula": "SrCoPoO5", "space_group": "C2/c", "property": "refractive index and optical absorption", "method": {"name": "r²SCAN+U by independent particles, moved to HSE06's gap, without excitons, local fields, phonons or spin–orbit coupling", "program": "dft", "known_error": "We have no test on magnets, and in our tests on 54 other crystals with direct gaps over 1.2 eV, it missed the refractive index measured below the gap by 3% on average."}, "notes": ["HSE06 can hold up moments and open a false gap in a compound that is really a metal, as many with one d electron or a mixed valence are.", "The onsets share the error of HSE06's gap. In our tests on 44 magnetic insulators of 3d metals, HSE06 missed the measured gap, mostly an edge of absorption, by 0.7 eV on average, and was usually too wide.", "The remaining notes are on the crystal's structure and ground state.", "Nearly all the compounds of Po from which the hull is built are copies of like elements' compounds, so a missing competing phase is likelier than usual.", "Without spin–orbit coupling, the gap in r²SCAN+U of a compound of Pb, Bi or Po can be far wider than the real one, as it is in PbTe and Bi₂Te₃.", "r²SCAN+U can choose the wrong magnetic order, or give one to a crystal that really has none."], "caution": "Some of these results are doubtful; see the notes after them.", "values": {"refractive_index_at_long_wavelengths": 2.34, "electronic_permittivity": 5.49, "refractive_index_at_589_nm": 2.33, "refractive_index_at_589_nm_by_polarisation": {"at 20° from a": 2.06, "at 44° from c": 2.48, "along b": 2.45}, "birefringence_at_long_wavelengths": 0.242, "birefringence_at_589_nm": 0.414, "abbe_number": null, "onset_of_direct_absorption_at_1_per_μm_eV": 1.3, "onset_above_band_gap_eV": 0.39, "onset_of_direct_absorption_at_10_per_μm_eV": 1.94, "direct_absorption_at_589_nm_per_μm": 13, "efficiency_of_an_ideal_solar_cell_0.5_μm_thick_by_direct_absorption_percent": 23.9}, "structure": {"cell": {"a": 7.005, "b": 9.598, "c": 7.721, "beta": 114.16}, "sites": [["Sr", "4e", 0, 0.3362, 0.25], ["Co", "4e", 0, 0.6899, 0.25], ["Po", "4a", 0, 0, 0], ["O", "4e", 0, 0.077, 0.25], ["O", "8f", 0.1025, 0.1975, 0.5979], ["O", "8f", 0.1938, 0.4449, 0.9202]], "relaxed_in": "r²SCAN+U (U = 2.3 eV on Co)", "starting_structure": "a guess, made by putting other elements into another crystal's structure, with its cell estimated from like compounds, by learned potentials and a fit to DFT's volumes"}, "ground_state": {"method": "r²SCAN+U", "program": "dft", "energy_above_hull_meV_per_atom": 73, "magnetic_order": "antiferromagnetic"}, "notes_on_the_results": {"notes": ["Every transition is moved up by 0.62 eV, which makes the least direct gap 0.95 eV, as in HSE06. The band gap in HSE06 is 0.91 eV, and without phonons nothing is absorbed between the two.", "The transition across r²SCAN+U's least direct gap is forbidden or nearly so: its Kane energy 2|p|²/m is under 0.01 eV. No transition at that point up to 3.0 eV higher has a mean Kane energy of 1 eV.", "Direct absorption that is under 1 per μm, but can still matter in a thick piece, begins at the least direct gap of 0.95 eV.", "Some polarisation reaches 1 per μm at 1.03 eV, and at 1.56 eV all of them do, a spread of 0.53 eV. The first polarisation lies along b and the last at 5° from a, 90° apart.", "Up to 8 eV, the mean ε₂, smoothed by 0.1 eV, has peaks of 4.1 at 2.4 eV and 3.6 at 3.1 eV.", "Light of 589 nm lies above the direct gap, so the index there is the real part of a complex one, which we haven't tested and which can change fast with the wavelength. The mean index doesn't rise from 656 nm to 486, where it is 2.71 and 2.08, so it has no Abbe number.", "Sunlight (AM1.5G) offers 52.1 mA/cm² above the band gap of 0.91 eV, of which a film 500 nm thick on a mirror, with no reflection at its front, absorbs 42.1. With only the radiative loss of a perfect absorber with that gap, a film's efficiency would be 23.9%. That is as uncertain as the absorption near the edge.", "The shift exceeds the gap that it corrects, so the strength of the absorption near the edge is uncertain. Where that absorption is strong, the index is uncertain too, even at long wavelengths. In a magnet one shift for all transitions is crude, and those within an ion's own shell, which colour many such crystals, are missing. If p, d or f levels of Po form a band edge, spin–orbit coupling mixes them, which can brighten a weak or forbidden transition, though not one that parity forbids, and can shrink the spread between polarisations.", "The remaining notes are on the crystal's structure and ground state.", "The ground state's band edges weren't searched for again with spin–orbit coupling, so its gap with that may be too wide."]}, "run_times": {"this_property": ["HSE06 single point with band energies, 3 runs (32 atoms, 20 k-points, spin-polarised): from 1.9 min (bands at 5 k-points) to 2.2 min (bands at 7 k-points) on 32 vCPUs (Intel Xeon), summing to 6.1 min.", "PBEsol+U single point, 2 runs (32 atoms, 6 k-points, spin-polarised): 16 to 29 s each on 4 vCPUs (Intel Xeon).", "PBEsol+U search for the lowest filling of the orbitals (32 atoms, 6 k-points, spin-polarised, light settings): 88 s on 4 vCPUs (Intel Xeon).", "r²SCAN+U single point with independent-particle optics, 2 runs (32 atoms, 90 k-points, spin-polarised): 63 s (1 k-point for the optics, 77 empty bands) and 1.9 h (140 empty bands, k·p interpolation between the k-points) on 16 vCPUs.", "Together these used 34 vCPU-hours."]}}